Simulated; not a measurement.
{"formula": "K2HgSnSe4", "space_group": "I-42m", "property": "spin–orbit splittings at the band edges", "method": {"name": "r²SCAN with spin–orbit coupling", "program": "dft", "known_error": "In our tests on 11 semiconductors with no atom heavier than tellurium, r²SCAN's split-off energies were typically 5% under the measured ones (in Carrier and Wei, arXiv:cond-mat/0403409), while its gaps are usually too narrow, and its spin splittings have had only one test against measurement (Sakano et al., arXiv:1205.3005)."}, "notes": ["The bands, and so the gap, were made self-consistent with spin–orbit coupling, with no atom moved.", "Coordinates of k are in the reciprocal axes of the conventional cell.", "The remaining notes are on the crystal's structure and ground state.", "The gap in r²SCAN+rVV10 is typically 20 to 30% too narrow, by our tests."], "structure": {"cell": {"a": 8.007, "c": 6.994}, "sites": [["K", "4c", 0, 0.5, 0], ["Hg", "2a", 0, 0, 0], ["Sn", "2b", 0, 0, 0.5], ["Se", "8i", 0.1743, 0.1743, 0.2685]], "relaxed_in": "r²SCAN+rVV10", "starting_structure": "a measured one from the Crystallography Open Database"}, "values": {"r²SCAN_gap_without_the_coupling_eV": 1.95, "r²SCAN_gap_with_the_coupling_eV": 1.86, "valence_top_at": "Γ", "conduction_bottom_at": "near k = (0.01, 0, 0.52)", "valence_spin_splitting_meV": 0, "valence_spin_splitting_coefficient_α_eV_Å": 0.05, "conduction_spin_splitting_meV": 1}, "measured": ["Measured on K2HgSnSe4 (tetragonal): band gap 2.01 eV."], "ground_state": {"method": "r²SCAN+rVV10", "program": "dft", "energy_above_hull_meV_per_atom": 0, "magnetic_order": "none"}, "notes_on_the_results": {"notes": ["Without the coupling, neither edge is a threefold level that lies clear of the other bands, so no split-off energy is given.", "Spins at the valence edge: the band's two branches lie within 1 meV of each other. Near Γ they part by 2αk, with a linear coefficient α of 0.05 eV Å across [0 0 1] and next to nothing along it. The two branches carry next to no spin.", "Spins at the conduction edge: the band's two branches lie 1.2 meV apart. The edge is a valley away from the k-points at which time reversal makes them meet, so it has no linear coefficient."]}, "run_times": {"this_property": ["r²SCAN single point, 2 runs (8 atoms): 7 s (45 k-points) and 11 s (192 k-points) on 4 vCPUs (AMD EPYC).", "r²SCAN single point with band energies, 3 runs (8 atoms, 45 k-points): from 9 s (bands at 7 k-points) to 18 s (bands at 36 k-points) on 4 vCPUs (AMD EPYC), summing to 39 s.", "r²SCAN+SOC single point with band energies (8 atoms, 45 k-points, with a search for the band edges over many further k-points): 32 s on 16 vCPUs (AMD EPYC).", "Together these used 12 vCPU-minutes."]}}